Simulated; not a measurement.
{"formula": "Zn3SeS2", "space_group": "Cc", "property": "point defect", "of": {"defect": "S on Zn's site", "site": ["Zn", "4a", 0.0183, 0.4102, 0.0132]}, "method": {"name": "HSE06 supercell at one k-point, with the atoms held where r²SCAN left them after a search in PBEsol, and corrected for its size", "program": "VASP 6.6.1, with our DFT code for the band gap and the permittivities, and pydefect 0.10.1 for the correction", "known_error": "This sort of defect wasn't checked systematically, but donors' levels deeper than 0.1 eV were 0.3 eV from measured ones on average, and anion vacancies' 0.5 eV."}, "notes": ["Charges from +4 to −2 were calculated, in a supercell of 48 atoms whose images lie 10.3 Å apart. There, at one mean-value k-point, away from Γ, VASP relaxed 29 defect structures with PBEsol, and then, with r²SCAN, the best at each charge that the defect held. A relaxation stops, often at its first step in the second functional, once it is predicted to gain under 4 meV more in the first or 8 meV in the second, and that gain is counted. One that runs out of steps may have up to 50 meV left. The size correction (after Kumagai and Oba) uses a static permittivity of 8.9. Of three sites it is on the one that is lowest at a charge of +4, by 0.27 and 0.29 eV in PBEsol. Its other charges were started only there, and on another site its levels may differ.", "Only the nearest neighbours are listed, so longer bonds may be left out.", "The remaining notes are on the crystal's structure and ground state.", "The gap in r²SCAN is typically 20 to 30% too narrow, by our tests."], "caution": "Some of these results are doubtful; see the notes after them.", "values": {"host_band_gap_eV": 2.98, "stable_charges": [2, 1, 0, -1, -2], "transition_levels": [{"charges": "+2/+1", "above_valence_band_eV": 0.05, "below_conduction_band_eV": 2.93}, {"charges": "+1/0", "above_valence_band_eV": 0.6, "below_conduction_band_eV": 2.39}, {"charges": "0/-1", "above_valence_band_eV": 1.82, "below_conduction_band_eV": 1.16}, {"charges": "-1/-2", "above_valence_band_eV": 1.97, "below_conduction_band_eV": 1.01}]}, "structure": {"cell": {"a": 6.712, "b": 11.63, "c": 6.71, "beta": 109.46}, "sites": [["Zn", "4a", 0, 0.0828, 0], ["Zn", "4a", 0.0152, 0.2437, 0.5009], ["Zn", "4a", 0.0183, 0.4102, 0.0132], ["Se", "4a", 0.386, 0.0848, 0.1288], ["S", "4a", 0.3857, 0.2524, 0.6301], ["S", "4a", 0.3865, 0.417, 0.1297]], "relaxed_in": "r²SCAN", "starting_structure": "a calculated one from the Alexandria database"}, "ground_state": {"method": "r²SCAN", "program": "our DFT code", "energy_above_hull_meV_per_atom": 6, "magnetic_order": "none"}, "notes_on_the_results": {"notes": ["VASP then ran HSE06 on five of the defect's structures and on the perfect cell, with the atoms held. Those are the states that were stable in r²SCAN or might become so, and the hybrid hasn't tested any other charge. The valence-band top is the perfect cell's highest level, moved by r²SCAN's step from its k-point to the true top, and the gap of 3.0 eV is HSE06's by our DFT code.", "As the Fermi level rises through the gap, the defect's charge goes from +2 to +1, then 0, then −1, then −2. (+2/+1) lies 0.05 eV above the valence-band top and 2.93 eV below the conduction-band bottom. (+1/0) lies 0.60 eV above the valence-band top and 2.39 eV below the conduction-band bottom. (0/−1) lies 1.82 eV above the valence-band top and 1.16 eV below the conduction-band bottom. (−1/−2) lies 1.97 eV above the valence-band top and 1.01 eV below the conduction-band bottom.", "Counting from the valence-band top, the study from r²SCAN's energies, in the same gap, has (+2/+1) at 0.09 eV; (+1/0) at 0.68 eV; (0/−1) at 1.75 eV; (−1/−2) at 2.01 eV.", "At a charge of +2, it has 2 Se at 2.40 Å and 2 S at 2.46 Å, where Zn had 2 S at 2.33 Å and 2 Se at 2.44 Å. At a charge of +1, with one unpaired electron and 86% of the atoms' spin on one Se and one S, it has 2 S at 2.30 to 2.49 Å and 2 Se at 2.38 to 2.95 Å, where Zn had 2 S at 2.33 Å and 2 Se at 2.44 Å, and lies 0.5 Å off the site. At a charge of 0, it has 2 Se at 2.41 Å and 1 S at 2.41 Å, where Zn had 2 S at 2.33 Å and 2 Se at 2.44 Å (of which 1 S is now 3.20 Å away), and lies 0.9 Å off the site. At a charge of −1, with one unpaired electron and 72% of the atoms' spin on one S and one Se, it has 1 S at 2.08 Å and 1 Zn at 2.44 Å, where Zn had 2 S at 2.33 Å and 2 Se at 2.44 Å (of which 2 Se are now 2.89 to 3.37 Å away and 1 S is now 2.86 Å away), and lies 1.3 Å off the site, and one S atom has moved 0.8 Å away from the defect's site. At a charge of −2, it has 1 S at 2.09 Å and 1 Zn at 2.28 Å, where Zn had 2 S at 2.33 Å and 2 Se at 2.44 Å (of which 2 Se are now 3.27 to 3.43 Å away and 1 S is now 2.86 Å away), and lies 1.5 Å off the site, and one S atom has moved 1.0 Å away from the defect's site.", "That near the valence-band top, and at so high a charge, (+2/+1) may not lie in the gap at all, given the error of the correction for the cell's size.", "The charge −1 is stable by only 0.07 eV, which is within this method's error, so it may not be stable at all. HSE06 often makes so wide a gap too narrow, by a few tenths of an eV or, in the widest, by over 2 eV, so levels may lie further from one edge or both than is given, and one just inside the true gap may be missed."]}, "run_times": {"this_property": ["Our DFT code, r²SCAN single point (12 atoms, 36 k-points): 7 s on 4 vCPUs (Intel Xeon 6975P-C).", "Our DFT code, HSE06 single point with band energies (12 atoms, 36 k-points, bands at 1 k-point): 80 s on 16 vCPUs (AMD EPYC).", "Our DFT code, r²SCAN single point with band energies (12 atoms, 100 k-points, bands at 4 k-points): 27 s on 4 vCPUs (AMD EPYC).", "Our DFT code, r²SCAN DFPT Γ-point phonons, permittivity and Born charges with their ground state (12 atoms, 4×4×4 k-mesh, further k-points of its own for the field's response): 79 s on 16 vCPUs (AMD EPYC).", "pydefect, finite-size charge corrections, 31 runs: 2 to 3 s each on 4 vCPUs, summing to 64 s.", "Its runs, timed or not, include those on the perfect crystal, and the semilocal search for the defect's structures."]}}